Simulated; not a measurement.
{"formula": "Hf2ZrCoCu2Al3", "space_group": "Amm2", "property": "orbital make-up of the electronic states", "method": {"name": "r²SCAN, with Löwdin's projections of the states", "program": "our DFT code", "known_error": "In our tests on 61 crystals, our DFT code and VASP agreed within 0.05 eV on a centre and 1 point on a share nine times in ten, but another choice of orbitals often changes a share by 10 to 60% of itself, and typically moves a centre by 0.1 eV, or by 0.3 for an early metal's d and 0.7 for a metal's p."}, "notes": ["Our DFT code projects the states on free atoms' orbitals, made orthogonal by Löwdin's method, and our own script averages over energy, so counts and shares are approximate.", "A shell's centre is the mean energy of the middle 80% of its filled states, over all its element's atoms, and its marks are the means around their 10% and 90% points. Its count includes its share of the bonds, so a formally empty shell has one too.", "Energies are from the Fermi level, and states are counted down to −12 eV, or −17 for Hf 5d, Zr 4d and Al 3p. A shell may have gaps between its marks, so its centre is a mean and needn't be a level. Weight in a distant band can pull a mark far out, and the centre too.", "Densities of states are of both spins, and are converged to about 5%, except beside narrow peaks and in dips. Those at the Fermi level are averaged over about 0.1 eV, so beside a steep edge they take in its tail.", "The rest of the states lies in shells that aren't named, such as most elements' outer s, or in no orbital, as between the atoms. Most metals' empty p shells aren't projected on, so their neighbours' counts and shares take in part of that weight.", "These states are calculated without spin–orbit coupling, which would split Hf 5d.", "The remaining notes are on the crystal's structure and ground state.", "r²SCAN puts the magnetic metals Cr, Fe and Co too low in energy beside many of their compounds, so one that has been made can seem unstable, most of all where that element is among its competing phases."], "values": {"filled_shells": {"Hf 5d": {"electrons_per_atom": 3.1, "centre_eV": -2.05, "lower_mark_eV": -5.1, "upper_mark_eV": -0.3}, "Zr 4d": {"electrons_per_atom": 3.1, "centre_eV": -1.88, "lower_mark_eV": -4.8, "upper_mark_eV": -0.2}, "Co 3d": {"electrons_per_atom": 8.0, "centre_eV": -1.62, "lower_mark_eV": -2.8, "upper_mark_eV": -0.6}, "Cu 3d": {"electrons_per_atom": 9.6, "centre_eV": -3.6, "lower_mark_eV": -4.2, "upper_mark_eV": -2.7}, "Al 3p": {"electrons_per_atom": 2.5, "centre_eV": -2.99, "lower_mark_eV": -6.4, "upper_mark_eV": -0.5}}, "states_at_the_fermi_level_per_eV_per_atom": 0.63, "mean_states_per_eV_per_atom_in_ranges_from_the_fermi_level": {"−1.5 to 0 eV": 0.85, "−0.3 to 0 eV": 0.9, "0 to 0.3 eV": 0.42, "0 to 1.5 eV": 0.44}, "shares_at_the_fermi_level_percent": {"Hf 5d": 34, "Al 3p": 19, "Zr 4d": 16, "Co 3d": 16, "Cu 3d": 6, "the rest": 8}, "states_at_the_fermi_level_per_eV_per_atom_of_its_element": {"Hf 5d": 0.96, "Zr 4d": 0.93, "Co 3d": 0.9, "Cu 3d": 0.18, "Al 3p": 0.36}}, "structure": {"cell": {"a": 4.012, "b": 11.172, "c": 6.398}, "sites": [["Hf", "4d", 0, 0.2032, 0], ["Zr", "2a", 0, 0, 0.3894], ["Co", "2a", 0, 0, 0.8017], ["Cu", "4e", 0.5, 0.1685, 0.2963], ["Al", "2b", 0.5, 0, 0.0391], ["Al", "4e", 0.5, 0.1205, 0.6764]], "relaxed_in": "r²SCAN", "starting_structure": "a calculated one from the Open Quantum Materials Database"}, "ground_state": {"method": "r²SCAN", "program": "our DFT code", "energy_above_hull_meV_per_atom": 2, "magnetic_order": "none"}, "notes_on_the_results": {"notes": ["Within 1.5 eV of the Fermi level the density of states, per eV and atom and averaged over about 0.1 eV, is highest (1.12) at −0.90 eV. It stays above half of that from −2.78 to +0.03 eV, which reaches beyond those 1.5 eV. Within 1.5 eV of the Fermi level it is lowest (0.22) at +0.80 eV."]}, "run_times": {"this_property": ["Our DFT code, r²SCAN single point with density of states (9 atoms, 441 k-points, 2,304-point k-mesh for the density of states): 53 s on 16 vCPUs (AMD EPYC)."]}}